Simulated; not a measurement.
{"reaction": "BMe2(OSiH3) → BMe(OSiH3) + Me", "what": "Loss of Me from dimethyl(siloxy)borane as a radical, in the gas", "ligands": {"Me": "methyl", "OSiH3": "siloxo"}, "about": "Each species is calculated as one uncharged molecule in vacuum, in its lowest form found, whatever its form in a real solid, liquid or vapour. Molecules are chosen to fill series, and some have never been made.", "series": ["Loss of Me from MMe2(OSiH3) as a radical, in the gas", "Loss of Me from BMe2Z as a radical, in the gas"], "method": {"program": "The DFT code, in Gaussian basis sets, with all electrons and scalar relativity (X2C).", "structures": "Shapes, conformers and spins were searched with the learned potential OrbMol-v2. The lowest few of each spin were then relaxed in PBE0-D3(BJ), which also gave the harmonic vibrations. That used x2c-TZVPPall on C and H, and the energies' basis on other atoms.", "energies": "Single points on those structures, each with a search for lower electronic states, in x2c-TZVPPall (quadruple zeta from K on) with added diffuse functions, and with no counterpoise correction. Open shells are unrestricted, and so is a singlet where that lowers it. Each species has the spin that is lowest in ωB97M-V, which is the main method. ωB97M(2) is a double hybrid.", "CCSD(T)": "On restricted Hartree–Fock orbitals, in x2c-TZVPPall, plus MP2's change on going to x2c-QZVPPall with added diffuse functions. Hf to Hg instead have cc-pwCVTZ-PP and cc-pwCVQZ-PP, with core potentials. The valence is correlated, with any shells just under it, and the rest is frozen. It isn't extrapolated to a complete basis.", "thermal_terms": "An ideal gas at 1 bar, of rigid rotors with PBE0-D3(BJ)'s unscaled harmonic vibrations. The entropy of modes under about 100 cm⁻¹ is damped by Grimme's formula. Only one conformer counts, so entropies and free energies of floppy molecules are rough. All the methods share these terms, and the spin–orbit shift.", "charges_and_bond_orders": "Intrinsic charges and spin populations come from the DFT code's own form of intrinsic atomic orbitals, and bond orders are Wiberg–Mayer indices in similar orbitals.", "spin_orbit_coupling": "Only degenerate radicals' first-order lowering is counted, from their PBE0 orbitals, or for a free atom from the DFT code's built-in PBE atom."}, "check_against_measurements": "This reaction counts as unchecked, as the check had too few cases like it. On 36 measured main-group bond enthalpies (nearly all to H, halogens or alkyls, and none of them to Ga or In), ωB97M-V is off by a mean of 10 kJ/mol (3.1%), and passes the marks that were set beforehand.", "check_of_the_search": "Of 139 random reactions that were searched again, with 2.5 times the effort and other random starts, 0 of 263 species and 2 of 32 saddles came out over 4 kJ/mol lower. The largest fall in a barrier was 41 kJ/mol (13%). The reaction enthalpies moved by a mean of 0.1 kJ/mol (0.04%). That leaves out 1 whose repeat hadn't ended.", "products_less_reactants": {"enthalpy_at_298_K_kJ_per_mol": {"ωB97M-V": 435.8, "PBE0-D3(BJ)": 417.4, "r²SCAN-D4": 397.2, "ωB97M(2)": 432.6, "CCSD(T)": 424.3}, "agreement": "The 5 values agree on its sign. They span 39 kJ/mol, or 9% of ωB97M-V's.", "its_parts_kJ_per_mol": {"ωB97M-V electronic energy": 453.3, "spin–orbit shift": 0.0, "PBE0-D3(BJ) zero-point energy": -23.9, "heating to 298 K": 6.4}, "PBE0-D3(BJ)_entropy_at_298_K_J_per_mol_K": 168, "ωB97M-V_Gibbs_energy_at_1_bar_kJ_per_mol": {"298 K": 386, "500 K": 351, "700 K": 317}, "D3(BJ)_dispersion's_part_of_PBE0's_value_kJ_per_mol": 7.3}, "the_broken_bond_in_PBE0-D3(BJ)": {"ligand": "Me", "distances_Å": {"B–C": 1.575}, "bond_order": 1.0, "relaxed_force_constant_N_per_m": 357, "ligand's_intrinsic_charge_e": -0.16, "ligand's_Bader_charge_e": -0.67, "electronic_energy_to_part_the_unrelaxed_fragments_kJ_per_mol": 481, "their_relaxation_afterwards_kJ_per_mol": {"the rest": -7, "the ligand": -40}}, "ceilings_on_the_rate": {"method": "A rough ceiling, as no path was searched: the equilibrium constant, times the rate at which the two products would rejoin if every collision of hard spheres 5 Å across did so, and at most kT/h. A barrier to rejoining, a change of spin or the need to line up makes the real rate lower, perhaps by powers of ten. It's the forward rate alone, in the high-pressure limit, so a small molecule at a reactor's pressure can be far slower, and a surface far faster. The rates aren't checked against measurements, and an error of 10 kJ/mol changes one 8-fold at 300 °C. The methods share their entropies, whose error can be tenfold too, and isn't in the spread.", "200 °C": {"log10_of_the_rate_per_s": {"ωB97M-V": -29.3, "PBE0-D3(BJ)": -27.2, "r²SCAN-D4": -25.0, "ωB97M(2)": -28.9, "CCSD(T)": -28.0}, "spread_across_methods_in_powers_of_ten": 4.3, "in_ωB97M-V": {"set_by": "the products' parting", "ΔH_kJ_per_mol": 437, "log10_of_the_prefactor_of_exp(−ΔH/RT)_per_s": 18.9}}, "300 °C": {"log10_of_the_rate_per_s": {"ωB97M-V": -20.9, "PBE0-D3(BJ)": -19.2, "r²SCAN-D4": -17.4, "ωB97M(2)": -20.6, "CCSD(T)": -19.8}, "spread_across_methods_in_powers_of_ten": 3.5, "in_ωB97M-V": {"set_by": "the products' parting", "ΔH_kJ_per_mol": 437, "log10_of_the_prefactor_of_exp(−ΔH/RT)_per_s": 18.9}}, "400 °C": {"log10_of_the_rate_per_s": {"ωB97M-V": -15.0, "PBE0-D3(BJ)": -13.6, "r²SCAN-D4": -12.0, "ωB97M(2)": -14.8, "CCSD(T)": -14.1}, "spread_across_methods_in_powers_of_ten": 3.0, "in_ωB97M-V": {"set_by": "the products' parting", "ΔH_kJ_per_mol": 436, "log10_of_the_prefactor_of_exp(−ΔH/RT)_per_s": 18.8}}}, "species": [{"species": "BMe2(OSiH3)", "name": "dimethyl(siloxy)borane", "formula": "C2H9BOSi", "spin": "singlet", "starts_relaxed": {"by the learned potential": 24, "by DFT, until clearly higher": 1}, "in_PBE0-D3(BJ)": {"bonds_to_the_centre": [{"ligand": "Me", "count": 2, "distances_Å": {"B–C": 1.568}, "bond_order": 1.0, "relaxed_force_constant_N_per_m": 371, "ligand's_intrinsic_charge_e": -0.14}, {"ligand": "OSiH3", "count": 1, "distances_Å": {"B–O": 1.368}, "bond_order": 1.16, "relaxed_force_constant_N_per_m": 584, "ligand's_intrinsic_charge_e": -0.2}], "angles_degrees": {"C–B–C": [122], "C–B–O": [118, 120]}, "centre's_charge_e": {"intrinsic": 0.51, "Bader": 2.14}, "dipole_moment_D": 0.67, "highest_filled_level_eV": -8.11, "orbital_gap_eV": 7.84, "zero_point_energy_kJ_per_mol": 281.1, "entropy_at_298_K_J_per_mol_K": 369, "strongest_harmonic_infrared_bands_[cm⁻¹,km/mol]": [[954, 150], [967, 248], [1342, 146], [1361, 500], [2219, 203]], "atoms_Å": "B 0.000 0.000 0.000; C 0.238 -0.893 -1.266; H -0.728 -1.052 -1.763; H 0.605 -1.890 -1.009; H 0.909 -0.436 -1.994; C -0.581 -0.591 1.339; H -1.142 0.129 1.941; H -1.208 -1.469 1.173; H 0.260 -0.927 1.958; Si 0.203 2.571 0.985; O 0.324 1.326 -0.090; H 0.975 2.275 2.219; H 0.759 3.772 0.324; H -1.217 2.812 1.348"}}, {"species": "BMe(OSiH3)", "name": "methyl(siloxo)boron", "formula": "CH6BOSi", "spin": "doublet", "⟨S²⟩_in_ωB97M-V": 0.752, "starts_relaxed": {"by the learned potential": 24, "by DFT, until clearly higher": 2}, "in_PBE0-D3(BJ)": {"bonds_to_the_centre": [{"ligand": "Me", "count": 1, "distances_Å": {"B–C": 1.556}, "bond_order": 1.06, "relaxed_force_constant_N_per_m": 366, "ligand's_intrinsic_charge_e": -0.13}, {"ligand": "OSiH3", "count": 1, "distances_Å": {"B–O": 1.337}, "bond_order": 1.3, "relaxed_force_constant_N_per_m": 668, "ligand's_intrinsic_charge_e": -0.16}], "angles_degrees": {"C–B–O": [125]}, "centre's_charge_e": {"intrinsic": 0.29, "Bader": 1.48}, "centre's_intrinsic_spin_population": 0.86, "dipole_moment_D": 0.53, "highest_filled_level_eV": -5.09, "orbital_gap_eV": 4.05, "zero_point_energy_kJ_per_mol": 179.0, "entropy_at_298_K_J_per_mol_K": 342, "strongest_harmonic_infrared_bands_[cm⁻¹,km/mol]": [[948, 236], [959, 220], [1402, 446], [1460, 133], [2248, 216]], "atoms_Å": "B 0.000 0.000 0.000; C 0.209 0.094 -1.539; H -0.653 -0.278 -2.103; H 1.093 -0.484 -1.823; H 0.417 1.125 -1.837; Si -1.437 -0.767 2.205; O -1.054 -0.560 0.601; H -0.402 -0.150 3.067; H -1.527 -2.223 2.459; H -2.753 -0.130 2.432"}}, {"species": "Me", "name": "methyl radical", "formula": "CH3", "smiles": "[CH3]", "spin": "doublet", "⟨S²⟩_in_ωB97M-V": 0.753}], "run_times": ["search over shapes, conformers and spins, with the learned potential OrbMol-v2, 3 runs (4 to 14 atoms): 14 to 48 s each on 4 vCPUs (AMD EPYC).", "PBE0-D3(BJ) relaxations and vibrations, in the DFT code, 3 runs (4 to 14 atoms): 14 to 96 s each on 4 vCPUs (AMD EPYC, Intel Xeon).", "single points in four functionals, with PBE0's charges and bond orders, in the DFT code, 3 runs (4 to 14 atoms): 15 to 84 s each on 4 vCPUs (AMD EPYC).", "CCSD(T) in a triple-zeta basis, and MP2 in a quadruple-zeta one, in the DFT code (14 atoms): 38 s on 16 vCPUs (Intel Xeon).", "CCSD(T) in a triple-zeta basis, and MP2 in a quadruple-zeta one, in the DFT code (10 atoms): 88 s on 8 vCPUs (AMD EPYC).", "CCSD(T) in a triple-zeta basis, and MP2 in a quadruple-zeta one, in the DFT code (4 atoms): 4 s on 4 vCPUs (AMD EPYC).", "PBE0-D3(BJ) single points of the two unrelaxed fragments, in the DFT code (10 atoms): 7 s on 4 vCPUs (AMD EPYC)."]}